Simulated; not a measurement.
{"formula": "C13H15BrO3", "space_group": "P2_1", "property": "effective masses", "method": {"name": "r²SCAN+rVV10 without spin–orbit coupling or phonons, as the bare bands' conductivity masses, averaged over each edge's carriers at 300 K", "program": "The DFT code and BoltzTraP2 26.3.1"}, "notes": ["A carrier's mass is the harmonic mean over directions.", "The distance to the next band is the least at one k-point, among the states within 0.1 eV of the edge.", "Values are capped at 50 mₑ. A heavier mass is only rough, and the interpolation's noise can make it far too light.", "Coordinates of k are in the reciprocal axes of the conventional cell.", "The remaining notes are on the crystal's structure and ground state.", "In a crystal of molecules, the gap in r²SCAN+rVV10 was typically 35 to 45% narrower than by G₀W₀ in our tests."], "caution": "The crystal's structure or ground state is in some doubt; see the notes after the results.", "structure": {"cell": {"a": 11.331, "b": 4.719, "c": 12.423, "beta": 111.35}, "sites": [["C", "2a", 0.0803, -0.0796, 0.2312], ["C", "2a", 0.1967, 0.064, 0.2278], ["C", "2a", 0.226, 0, 0.1221], ["C", "2a", 0.2023, 0.1912, 0.7634], ["C", "2a", 0.2257, 0.1135, 0.6644], ["C", "2a", 0.2554, 0.3137, 0.4209], ["C", "2a", 0.2713, 0.2357, 0.3103], ["C", "2a", 0.2817, 0.3925, 0.8323], ["C", "2a", 0.3241, 0.225, 0.6357], ["C", "2a", 0.3432, 0.1441, 0.5253], ["C", "2a", 0.3811, 0.5062, 0.8066], ["C", "2a", 0.3794, 0.7094, 0.9692], ["C", "2a", 0.4052, 0.4259, 0.7103], ["H", "2a", 0.0027, 0.4827, 0.8439], ["H", "2a", 0.09, 0.6901, 0.2253], ["H", "2a", 0.0606, -0.0346, 0.309], ["H", "2a", 0.1468, 0.0599, 0.0434], ["H", "2a", 0.1258, 0.0976, 0.7837], ["H", "2a", 0.158, 0.285, 0.4162], ["H", "2a", 0.24, 0.7716, 0.1159], ["H", "2a", 0.3104, 0.112, 0.1226], ["H", "2a", 0.2775, 0.5386, 0.4391], ["H", "2a", 0.3201, 0.9192, 0.5089], ["H", "2a", 0.3529, 0.33, 0.2975], ["H", "2a", 0.3368, 0.9195, 0.9608], ["H", "2a", 0.4427, 0.6649, 0.0575], ["H", "2a", 0.4848, 0.5102, 0.6917], ["H", "2a", 0.4871, 0.3635, 0.5123], ["O", "2a", 0.2813, 0.4988, 0.9342], ["O", "2a", 0.4486, 0.6886, 0.8927], ["O", "2a", 0.4724, 0.172, 0.5369], ["Br", "2a", 0.1122, 0.8389, 0.5686]], "relaxed_in": "r²SCAN+rVV10", "starting_structure": "a measured one from the Crystallography Open Database"}, "values": {"electron_mass_mₑ": 4.4, "electron_masses_by_direction_mₑ": {"along b": 1.5, "along [10−1]": "over 50", "at 5° from [101]": "over 50"}, "electron_density_of_states_mass_mₑ": 6.7, "effective_density_of_conduction_states_at_300_K_per_cm3": 4.4e+20, "conduction_bottom_at": "zone-boundary point k = (0.5, 0, 0)", "distance_to_the_next_conduction_band_eV": 0.0, "hole_mass_mₑ": 9.2, "hole_masses_by_direction_mₑ": {"along b": 4.0, "along [101]": 14, "at 5° from [10−1]": "over 50"}, "hole_density_of_states_mass_mₑ": 12, "effective_density_of_valence_states_at_300_K_per_cm3": 1e+21, "valence_top_at": "near k = (0, 0.43, 0.44)", "distance_to_the_next_valence_band_eV": 0.0}, "ground_state": {"method": "r²SCAN+rVV10", "program": "dft", "energy_above_hull_meV_per_atom": 226, "magnetic_order": "none"}, "notes_on_the_results": {"notes": ["Electrons, whose edge lies at the zone-boundary point k = (0.5, 0, 0): 1.51 mₑ along b, 67 along [10−1] and 140 at 5° from [101], with a harmonic mean of 4.39. Their density-of-states mass, with all bands and valleys, is 6.74 mₑ. At the edge's own wavevector, the next band lies 0.03 eV higher. Among the states within 0.1 eV of the edge, that vertical distance falls to zero.", "Holes, whose edge lies at a point near k = (0, 0.43, 0.44): 3.98 mₑ along b, 13.5 along [101] and over 410 at 5° from [10−1], with a harmonic mean of 9.17. Their density-of-states mass, with all bands and valleys, is 11.7 mₑ. At the edge's own wavevector, the next band lies 0.08 eV lower. Among the states within 0.1 eV of the edge, that vertical distance falls to zero.", "The remaining notes are on the crystal's structure and ground state.", "The crystal's relaxation moved far from the starting structure.", "Its volume ends 7% smaller than in the measured structure from which it began. The calculation leaves out thermal and zero-point expansion."], "on_the_method": {"known_error": "We have no test on crystals of molecules or on bands as narrow as its electrons' and holes', whose masses depend strongly on the functional, and whose real carriers often hop as small polarons."}}, "run_times": {"this_property": ["r²SCAN+rVV10 single point with band energies, 7 runs (64 atoms, 16 k-points): from 10 s (bands at 2 k-points) to 94 s (bands at 320 k-points) on 16 vCPUs, summing to 7.1 min.", "BoltzTraP2, band interpolation and Boltzmann transport (64 atoms, 5 bands, 569 irreducible k-points): 11 s on 4 vCPUs (Intel Xeon).", "Together these used 1.9 vCPU-hours."]}}